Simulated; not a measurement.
{"formula": "Rb3La2BiSe6", "space_group": "C2/m", "property": "relaxed structure and formation energy", "method": {"name": "r²SCAN+rVV10", "program": "dft"}, "notes": ["A learned potential took the relaxation's first steps, and DFT finished it. No distortion of lower symmetry was looked for, except any that an order of spins or orbitals brings, so the crystal may be unstable against one.", "The values with spin–orbit coupling rest on a further run, with no atom moved. All the others leave it out. In our tests on four compounds of Pb, formation energies lay 0.12 eV per atom below measured enthalpies on average without the coupling, and 0.03 below with it.", "The hull is built from a list of measured and predicted phases of these elements, in the same method. Most of those were relaxed by a learned potential and then loosely by DFT, which in a few left the potential's cell as it was.", "Without spin–orbit coupling, which lowers free atoms of Tl, Pb, Bi and Po, the cohesive energy is too high.", "A label such as Rb1 counts that element's sites, in the structure's order.", "The formation energy is relative to bcc Rb, double hcp La, rhombohedral Bi and trigonal Se.", "Our list of phases has no other structure of this formula, so none was compared.", "Without spin–orbit coupling, the gap in r²SCAN+rVV10 of a compound of Pb, Bi or Po can be far wider than the real one, as it is in PbTe and Bi₂Te₃.", "With spin–orbit coupling a gap in r²SCAN+rVV10 is usually too narrow, so it needn't be nearer the real one than the gap without."], "structure": {"cell": {"a": 7.604, "b": 13.17, "c": 8.296, "beta": 107.8}, "sites": [["Rb", "2a", 0, 0, 0], ["Rb", "4g", 0, 0.3336, 0], ["La", "4h", 0, 0.1667, 0.5], ["Bi", "2d", 0, 0.5, 0.5], ["Se", "4i", 0.2394, 0, 0.7052], ["Se", "8j", 0.2329, 0.3355, 0.7052]], "relaxed_in": "r²SCAN+rVV10", "before_relaxation": {"source": "a calculated one from the Alexandria database", "space_group": "C2/m", "cell": {"a": 7.675, "b": 13.291, "c": 8.409, "beta": 107.71}, "sites": [["Rb", "2a", 0, 0, 0], ["Rb", "4g", 0, 0.3342, 0], ["La", "4h", 0, 0.1667, 0.5], ["Bi", "2d", 0, 0.5, 0.5], ["Se", "4i", 0.2374, 0, 0.7019], ["Se", "8j", 0.2324, 0.3351, 0.7022]]}}, "values": {"formation_energy_eV_per_atom": -1.695, "energy_above_hull_meV_per_atom": 2, "cohesive_energy_eV_per_atom": 4.17, "band_gap_eV": 2.88, "gap_is_direct": false, "least_direct_gap_eV": 3.07, "density_g_per_cm3": 5.11, "volume_Å3_per_atom": 32.96, "magnetic_order": "none", "formation_energy_with_spin_orbit_eV_per_atom": -1.669, "band_gap_with_spin_orbit_eV": 2.37, "least_direct_gap_with_spin_orbit_eV": 2.41, "dimensions_of_bonding": 3, "is_polar": false, "nearest_neighbours_Å": {"Bi–Se": 2.98, "La–Se": 3.02, "Rb–Se": 3.43}, "neighbours": {"Rb1": "6 Se (4 at 3.43 and 2 at 3.47 Å) [RbSe₆ octahedron, angles 78 to 102°]", "Rb2": "6 Se (4 at 3.43 and 2 at 3.47 Å) [RbSe₆ octahedron, angles 78 to 101°]", "La": "6 Se at 3.02 Å [LaSe₆ octahedron, angles 85 to 94°]", "Bi": "6 Se at 2.98 Å [BiSe₆ octahedron, angles 87 to 93°]", "Se1": "1 Bi at 2.98 Å, 2 La at 3.02 Å and 3 Rb (2 at 3.43 and 1 at 3.47 Å)", "Se2": "1 Bi at 2.98 Å, 2 La at 3.02 Å and 3 Rb (2 at 3.43 and 1 at 3.47 Å)"}, "lowest_mixture_of_other_formulas": [{"formula": "RbLaSe2", "space_group": "R-3m", "share_of_atoms": 0.667, "formation_energy_eV_per_atom": -2.088, "structure_is_from": "the Materials Project"}, {"formula": "RbBiSe2", "space_group": "R-3m", "share_of_atoms": 0.333, "formation_energy_eV_per_atom": -0.917, "structure_is_by_analogy": true}], "energy_above_that_mixture_meV_per_atom": 2}, "notes_on_the_results": {"notes": ["Through its 6 Se, La shares edges with 3 La and 3 Bi. Through its 6 Se, Bi shares edges with 6 La. That count leaves out Rb.", "No moments survive from a start with parallel spins.", "The band gap is indirect, from a point near k = (0.08, 0.33, −0.13) to the zone-boundary point k = (0, 1, 0). The least direct gap lies at a point near k = (0.33, 0.33, −0.4). Here k is in the reciprocal axes of the conventional cell."], "on_the_method": {"known_error": "On compounds with a large volume per atom in our tests, it missed measured formation enthalpies by 0.06 eV per atom and volumes by 1.7% on average. Its competing phases and elements may have used any of our builds. Put on one zero, their energies agreed within 0.13 meV per atom in nine of ten, but about one magnetic run in fifty ended in another state."}}, "run_times": {"relaxation_and_ground_state": ["The learned potential PET-MAD, first guess at the structure, which DFT may not use (12 atoms): 15 s on 4 vCPUs (AMD EPYC).", "r²SCAN+rVV10 single point, 2 runs (12 atoms, 3×3×3 k-mesh): 14 s (spin-polarised) and 24 s on 4 vCPUs.", "r²SCAN+rVV10 single point (12 atoms, 100 k-points): 6 s on 16 vCPUs (AMD EPYC).", "r²SCAN+rVV10 relaxation (12 atoms, 3×3×3 k-mesh, 5 steps): 5 s on 16 vCPUs (AMD EPYC).", "r²SCAN+rVV10 single point with band energies, 2 runs (12 atoms, 3×3×3 k-mesh): 12 s (bands at 74 k-points) and 16 s (bands at 77 k-points) on 16 vCPUs (AMD EPYC).", "r²SCAN+rVV10 single point with band energies (12 atoms, 3×3×3 k-mesh, bands at 15 k-points): 14 s on 4 vCPUs (AMD EPYC).", "r²SCAN+rVV10+SOC single point with band energies, 2 runs (12 atoms, 3×3×3 k-mesh): 9 s (bands at 13 k-points) and 23 s (with a search for the band edges over many further k-points) on 16 vCPUs (AMD EPYC).", "Together these used 23 vCPU-minutes."]}}